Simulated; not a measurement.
{"subject": "Diffusion of Ge along the coincidence interface of Cu(111) with β-Si3N4(0001)", "series": ["Solutes and the host's own atoms diffusing along the coincidence interface of Cu(111) with β-Si3N4(0001), in which the moving element changes", "Diffusion of Ge along interfaces of Cu (fcc), in which the liner or cap changes"], "method": "Plane-wave PAW r²SCAN, at a cutoff of 510 eV, with no spin–orbit coupling, zero-point energy, tunnelling or entropy. The periodic cell has 116 sites and one defect, 7.6 Å from its images. Its size is fixed, as are the atoms at its second interface, 14.0 Å away through the Cu and 11.9 Å on the other side. The perfect crystal's cell has 108 sites, and meshes that are about as dense. A learned potential proposed the defect's forms and the hops between them, some of several atoms at once, from 4.5 Å into the Cu, where heights are negative, to 1.0 Å beyond the interface. The guest wasn't tried on the sites of the Si3N4 or inside that, where it may lie lower. An optimiser of ours then relaxed on r²SCAN's forces the forms that might be lowest, and the forms and saddles of the lowest routes, aiming at 0.03 eV/Å, on 6 k-points and with a Gaussian smearing of 0.25 eV. Those runs had no spin. It passed by those of the host's hops that the potential, corrected by the case's DFT results, put about 0.3 eV or more under their route's top. Hops in which atoms pass from site to site in a ring round the cell were left out. Each relaxed hop was traced from end to end, in steps that move no atom by more than about 1 Å, so a short one may have no points but its ends and its top. No frequencies were calculated. Each energy is a single point on 42 k-points, with a search for lower electronic states, extrapolated from a smearing of 0.15 eV. There the program solves a few k-points and interpolates to the rest, and the search's trials take a coarser mesh. The other methods are such single points on r²SCAN's deciding structures, on 42 k-points, scaled to their own volume of Cu: PBEsol (480 eV, lengths × 0.9964) and RPBE (480 eV, lengths × 1.0269). Lengths, charges and moments are r²SCAN's. A route is a chain of hops that carries Ge on without end, at least partly along the named direction, and its migration barrier is its highest point over that defect's lowest form. A guest and its vacancy or extra atom travel together, within about half the cell's width, so routes on which they part are left out. Each activation energy counts from the lowest state in its own cell, so where the interface binds the mover it can have a higher one than the crystal and still carry more. An activation energy adds the cost of forming that defect from the lowest state of Ge in the same cell, with the host's atoms taken from or given to the perfect crystal.", "known_errors": "In random cases without a gap, a second search, twice as hard and on another potential, changed the easiest direction's value by 0.03 eV on average (2% of the mean value), and by over 0.1 eV in 4 of 32, and the other direction's by 0.02 eV on average (1% of the mean value), and by over 0.1 eV in 3 of 32. In tests, mostly of metals' grain boundaries, a new search in a cell of about twice the area changed the easiest direction's value by 0.15 eV on average (8% of the mean value), and by over 0.1 eV in 7 of 12, and the other direction's by 0.13 eV on average (6% of the mean value), and by over 0.1 eV in 3 of 11. One ordered boundary or interface at 0 K isn't a real one, which is more disordered and has many routes.", "lab_check": "This sort missed its lab check, of activation energies along wires' interfaces. Differences between liners or caps were off by 0.39 eV, or 128% of their measured size. Real liners and caps are often amorphous, and ours are crystals.", "clean_interface": {"method": "r²SCAN", "surface_cells_of_wire_and_partner": [9, 1], "angle_between_their_shortest_lattice_vectors_deg": 0.0, "wire_strain_percent": 0, "partner_principal_strains_percent": [-0.3, -0.3], "wire_thickness_A": 14.0, "partner_thickness_A": 11.8, "wire_atoms_in_a_full_layer": 9, "wire_atoms_added_at_the_interface": -3, "wires_outer_layers": [{"atoms": 6, "spacing_from_the_partners_first_layer_A": 1.36}], "pairs_across_the_interface": {"Cu-N": {"shortest_A": 2.0, "within_2.44_A": {"pairs_per_nm2": 12.0, "mean_A": 2.01}}, "Cu-Si": {"shortest_A": 2.43, "within_2.92_A": {"pairs_per_nm2": 12.0, "mean_A": 2.51}}}, "work_of_parting_one_layer_within_the_wire_J_m2": 2.68, "found_by": "learned potentials' searches over translations and the number of the wire's atoms, with the lowest forms relaxed in r²SCAN. The orientation and termination were chosen, and the interface was kept sharp."}, "doubts": ["Some of these results are doubtful; see the notes after them."], "in_the_perfect_crystal": [{"defect": "Ge on a site", "searched": {"PET-MAD": {"starts": 5, "forms": 1}, "r²SCAN": {"forms": 1}}, "forms": [{"form": "A", "Ge": {"neighbours_A": {"Cu": [2.55, 2.55, 2.55, 2.55, 2.55, 2.55, 2.55, 2.55, 2.55, 2.55, 2.55, 2.55]}, "next_atom_beyond_those_A": 3.59, "Voronoi_volume_A3": 11.8, "from_the_nearest_Cu_site_A": 0.0, "Bader_charge_e": -0.04}, "over_the_lowest_form_eV": {"r²SCAN": 0.0}}], "lowest_form_over_the_lowest_state_of_Ge_here_eV": {"r²SCAN": 0.0, "PBEsol": 0.0, "RPBE": 0.0}}, {"defect": "Ge in place of Cu, with one Cu vacancy", "searched": {"PET-MAD": {"starts": 20, "forms": 6, "paths": 10}, "r²SCAN": {"forms": 1, "paths": 2, "further_tops_looked_at": 2}}, "forms": [{"form": "A", "Ge": {"neighbours_A": {"Cu": [2.5, 2.5, 2.5, 2.5, 2.54, 2.54, 2.58, 2.58, 2.58, 2.58, 2.6]}, "next_atom_beyond_those_A": 3.53, "Voronoi_volume_A3": 12.6, "from_the_nearest_Cu_site_A": 0.07, "Bader_charge_e": -0.03}, "emptiest_Cu_site_before_it_was_emptied": {"neighbours_A": {"Cu": [2.53, 2.53, 2.53, 2.53, 2.53, 2.53, 2.53, 2.53, 2.53, 2.53, 2.53, 2.53]}, "next_atom_beyond_those_A": 3.58, "Voronoi_volume_A3": 11.4}, "nearest_atom_to_that_site_now_A": 2.45, "Ge_to_that_A": 2.45, "over_the_lowest_form_eV": {"r²SCAN": 0.0}}], "lowest_form_over_the_lowest_state_of_Ge_here_eV": {"r²SCAN": 0.95, "PBEsol": 1.05, "RPBE": 0.84}, "main_hops": [{"hop": 1, "between_forms": ["A", "A"], "atoms_that_move_A": [["Ge", 2.38]], "Ge_at_the_top": {"neighbours_A": {"Cu": [2.33, 2.33, 2.33, 2.33, 2.76, 2.76, 2.76, 2.76]}, "next_atom_beyond_those_A": 3.33, "Voronoi_volume_A3": 14.6, "Bader_charge_e": 0.11}, "top_over_its_two_ends_eV": {"r²SCAN": [0.59, 0.59]}, "top_over_the_lowest_form_eV": {"r²SCAN": 0.59}}, {"hop": 2, "between_forms": ["A", "A"], "atoms_that_move_A": [["Cu", 2.5]], "Cu_at_the_top": {"neighbours_A": {"Cu": [2.32, 2.34, 2.35, 2.71, 2.71, 2.76, 2.76], "Ge": [2.34]}, "next_atom_beyond_those_A": 3.29, "Voronoi_volume_A3": 14.5, "Bader_charge_e": 0.08}, "top_over_its_two_ends_eV": {"r²SCAN": [0.8, 0.8]}, "top_over_the_lowest_form_eV": {"r²SCAN": 0.8}}], "lowest_route_in_any_direction": {"hops_in_a_repeat": 4, "repeat_A": 2.53, "highest_hop": 2, "migration_barrier_eV": {"r²SCAN": 0.8, "PBEsol": 0.82, "RPBE": 0.68}}}, {"defect": "Ge as an interstitial, or on a site beside an interstitial Cu atom", "not_calculated": "The learned potential put this defect's forms, and any routes that it found, over 1 eV above another's."}], "at_the_interface": [{"defect": "Ge on a site", "searched": {"PET-MAD": {"starts": 21, "forms": 5}, "r²SCAN": {"forms": 3}}, "forms": [{"form": "A", "Ge": {"height_A": -2.76, "neighbours_A": {"Cu": [2.5, 2.5, 2.51, 2.51, 2.52, 2.53, 2.53, 2.55, 2.56, 2.58]}, "next_atom_beyond_those_A": 3.54, "Voronoi_volume_A3": 13.3, "from_the_nearest_Cu_site_A": 0.04, "Bader_charge_e": -0.03}, "over_the_lowest_form_eV": {"r²SCAN": 0.0}}], "lowest_form_over_the_lowest_state_of_Ge_here_eV": {"r²SCAN": 0.0, "PBEsol": 0.0, "RPBE": 0.0}}, {"defect": "Ge in place of Cu, with one Cu vacancy", "searched": {"PET-MAD": {"starts": 102, "forms": 71, "paths": 245}, "r²SCAN": {"forms": 15, "paths": 12, "further_tops_looked_at": 7}}, "forms": [{"form": "A", "Ge": {"height_A": -2.68, "neighbours_A": {"Cu": [2.52, 2.52, 2.52, 2.52, 2.53, 2.56, 2.57, 2.57, 2.6]}, "next_atom_beyond_those_A": 3.39, "Voronoi_volume_A3": 15.2, "from_the_nearest_Cu_site_A": 0.08, "Bader_charge_e": 0.0}, "emptiest_Cu_site_before_it_was_emptied": {"height_A": -0.68, "neighbours_A": {"N": [2.01]}, "next_atom_beyond_those_A": 2.46, "Voronoi_volume_A3": 12.8}, "nearest_atom_to_that_site_now_A": 2.1, "Ge_to_that_A": 2.41, "over_the_lowest_form_eV": {"r²SCAN": 0.0}}, {"form": "B", "Ge": {"height_A": -0.75, "neighbours_A": {"N": [2.01], "Cu": [2.38, 2.44, 2.6, 2.7, 2.71], "Si": [2.39]}, "next_atom_beyond_those_A": 3.02, "Voronoi_volume_A3": 14.5, "from_the_nearest_Cu_site_A": 0.38, "Bader_charge_e": 0.21}, "emptiest_Cu_site_before_it_was_emptied": {"height_A": -0.68, "neighbours_A": {"N": [2.01]}, "next_atom_beyond_those_A": 2.46, "Voronoi_volume_A3": 12.8}, "nearest_atom_to_that_site_now_A": 2.09, "Ge_to_that_A": 2.09, "over_the_lowest_form_eV": {"r²SCAN": 0.02}}, {"form": "C", "Ge": {"height_A": -0.72, "neighbours_A": {"N": [1.91]}, "next_atom_beyond_those_A": 2.41, "Voronoi_volume_A3": 13.0, "from_the_nearest_Cu_site_A": 0.25, "Bader_charge_e": 0.36}, "emptiest_Cu_site_before_it_was_emptied": {"height_A": -0.68, "neighbours_A": {"N": [2.01]}, "next_atom_beyond_those_A": 2.46, "Voronoi_volume_A3": 12.8}, "nearest_atom_to_that_site_now_A": 2.12, "Ge_to_that_A": 2.4, "over_the_lowest_form_eV": {"r²SCAN": 0.07}}, {"form": "D", "Ge": {"height_A": -2.68, "neighbours_A": {"Cu": [2.49, 2.49, 2.51, 2.51, 2.54, 2.57, 2.57, 2.57, 2.57, 2.58, 2.6]}, "next_atom_beyond_those_A": 3.58, "Voronoi_volume_A3": 12.7, "from_the_nearest_Cu_site_A": 0.05, "Bader_charge_e": -0.09}, "emptiest_Cu_site_before_it_was_emptied": {"height_A": -0.68, "neighbours_A": {"N": [2.01]}, "next_atom_beyond_those_A": 2.46, "Voronoi_volume_A3": 12.8}, "nearest_atom_to_that_site_now_A": 2.1, "Ge_to_that_A": 2.49, "over_the_lowest_form_eV": {"r²SCAN": 0.17}}, {"form": "E", "Ge": {"height_A": -2.66, "neighbours_A": {"Cu": [2.47, 2.5, 2.52, 2.52, 2.52, 2.55, 2.57, 2.58, 2.58, 2.59, 2.61]}, "next_atom_beyond_those_A": 3.6, "Voronoi_volume_A3": 12.7, "from_the_nearest_Cu_site_A": 0.06, "Bader_charge_e": -0.06}, "emptiest_Cu_site_before_it_was_emptied": {"height_A": -0.68, "neighbours_A": {"N": [2.01]}, "next_atom_beyond_those_A": 2.46, "Voronoi_volume_A3": 12.8}, "nearest_atom_to_that_site_now_A": 2.11, "Ge_to_that_A": 2.48, "over_the_lowest_form_eV": {"r²SCAN": 0.21}}, {"form": "F", "Ge": {"height_A": -2.7, "neighbours_A": {"Cu": [2.46, 2.51, 2.52, 2.52, 2.53, 2.53, 2.55, 2.56, 2.59, 2.59, 2.61]}, "next_atom_beyond_those_A": 3.53, "Voronoi_volume_A3": 12.4, "from_the_nearest_Cu_site_A": 0.04, "Bader_charge_e": -0.07}, "emptiest_Cu_site_before_it_was_emptied": {"height_A": -2.75, "neighbours_A": {"Cu": [2.49, 2.49, 2.51, 2.51, 2.51, 2.51, 2.51, 2.51, 2.52, 2.56]}, "next_atom_beyond_those_A": 3.47, "Voronoi_volume_A3": 13.0}, "nearest_atom_to_that_site_now_A": 2.42, "Ge_to_that_A": 2.53, "over_the_lowest_form_eV": {"r²SCAN": 0.27}}, {"form": "G", "Ge": {"height_A": -2.76, "neighbours_A": {"Cu": [2.47, 2.49, 2.49, 2.52, 2.52, 2.53, 2.54, 2.57, 2.6]}, "next_atom_beyond_those_A": 3.55, "Voronoi_volume_A3": 14.1, "from_the_nearest_Cu_site_A": 0.1, "Bader_charge_e": -0.02}, "emptiest_Cu_site_before_it_was_emptied": {"height_A": -2.71, "neighbours_A": {"Cu": [2.5, 2.5, 2.51, 2.51, 2.52, 2.53, 2.53, 2.54, 2.54, 2.55, 2.55, 2.56]}, "next_atom_beyond_those_A": 3.55, "Voronoi_volume_A3": 11.4}, "nearest_atom_to_that_site_now_A": 2.38, "Ge_to_that_A": 2.54, "over_the_lowest_form_eV": {"r²SCAN": 0.38}}], "main_hops": [{"hop": 1, "between_forms": ["A", "one that isn't listed"], "atoms_that_move_A": [["Cu", 2.47]], "Cu_at_the_top": {"height_A": -0.91, "neighbours_A": {"N": [1.85]}, "next_atom_beyond_those_A": 2.29, "Voronoi_volume_A3": 14.7, "Bader_charge_e": 0.3}, "top_over_the_lowest_form_eV": {"r²SCAN": 0.9}}, {"hop": 2, "between_forms": ["F", "G"], "atoms_that_move_A": [["Ge", 2.51]], "Ge_at_the_top": {"height_A": -2.83, "neighbours_A": {"Cu": [2.31, 2.31, 2.34, 2.37, 2.62, 2.67, 2.82]}, "next_atom_beyond_those_A": 3.24, "Voronoi_volume_A3": 15.2, "Bader_charge_e": 0.06}, "top_over_its_two_ends_eV": {"r²SCAN": [0.65, 0.54]}, "top_over_the_lowest_form_eV": {"r²SCAN": 0.92}}, {"hop": 3, "between_forms": ["one that isn't listed", "A"], "atoms_that_move_A": [["Cu", 2.56]], "Cu_at_the_top": {"height_A": -1.53, "neighbours_A": {"Cu": [2.35, 2.36, 2.41], "Ge": [2.36]}, "next_atom_beyond_those_A": 2.72, "Voronoi_volume_A3": 15.4, "Bader_charge_e": 0.11}, "top_over_the_lowest_form_eV": {"r²SCAN": 0.94}}, {"hop": 4, "between_forms": ["E", "D"], "atoms_that_move_A": [["Cu", 2.74]], "Cu_at_the_top": {"height_A": -0.44, "neighbours_A": {"N": [2.29, 2.55, 2.64], "Cu": [2.43, 2.43, 2.81, 2.9], "Ge": [2.44], "Si": [2.86]}, "next_atom_beyond_those_A": 3.16, "Voronoi_volume_A3": 14.8, "Bader_charge_e": 0.42}, "top_over_its_two_ends_eV": {"r²SCAN": [0.75, 0.79]}, "top_over_the_lowest_form_eV": {"r²SCAN": 0.96}}], "lowest_route_along_[-101]": {"hops_in_a_repeat": 18, "repeat_A": {"[-101]": 3.79, "[1-21]": 6.57}, "highest_hop": 4, "migration_barrier_eV": {"r²SCAN": 0.96, "PBEsol": 1.0, "RPBE": 0.96}}, "lowest_route_along_[1-21]": {"hops_in_a_repeat": 18, "repeat_A": {"[-101]": 3.79, "[1-21]": 6.57}, "highest_hop": 4, "migration_barrier_eV": {"r²SCAN": 0.96, "PBEsol": 1.0, "RPBE": 0.96}}}, {"defect": "Ge as an interstitial, or on a site beside an interstitial Cu atom", "searched": {"PET-MAD": {"starts": 181, "forms": 37, "paths": 858}, "r²SCAN": {"forms": 16, "paths": 12, "further_tops_looked_at": 32}}, "forms": [{"form": "A", "Ge": {"height_A": -2.76, "neighbours_A": {"Cu": [2.51, 2.52, 2.53, 2.54, 2.55, 2.55, 2.56, 2.59, 2.61, 2.62, 2.65]}, "next_atom_beyond_those_A": 3.51, "Voronoi_volume_A3": 12.9, "from_the_nearest_Cu_site_A": 0.07, "Bader_charge_e": -0.04}, "Cu_atom_farthest_off_a_site": {"height_A": -1.2, "neighbours_A": {"N": [2.01], "Cu": [2.25, 2.32, 2.51, 2.59], "Si": [2.27], "Ge": [2.65]}, "next_atom_beyond_those_A": 2.67, "Voronoi_volume_A3": 12.2, "from_the_nearest_Cu_site_A": 1.87}, "Ge_to_that_A": 2.65, "host_atoms_well_off_their_sites": 1, "over_the_lowest_form_eV": {"r²SCAN": 0.0}}, {"form": "B", "Ge": {"height_A": -2.96, "neighbours_A": {"Cu": [2.31, 2.4, 2.42, 2.44, 2.51, 2.52, 2.54, 2.55, 2.57, 2.6, 2.8]}, "next_atom_beyond_those_A": 3.44, "Voronoi_volume_A3": 11.6, "from_the_nearest_Cu_site_A": 0.22, "Bader_charge_e": -0.04}, "Cu_atom_farthest_off_a_site": {"height_A": -1.21, "neighbours_A": {"N": [2.01], "Cu": [2.26, 2.5, 2.6, 2.65], "Si": [2.28], "Ge": [2.31]}, "next_atom_beyond_those_A": 2.72, "Voronoi_volume_A3": 12.3, "from_the_nearest_Cu_site_A": 1.86}, "Ge_to_that_A": 2.31, "host_atoms_well_off_their_sites": 1, "over_the_lowest_form_eV": {"r²SCAN": 0.02}}, {"form": "C", "Ge": {"height_A": -3.02, "neighbours_A": {"Cu": [2.25, 2.37, 2.39, 2.43, 2.5, 2.51, 2.51, 2.57, 2.6, 2.65, 2.79]}, "next_atom_beyond_those_A": 3.35, "Voronoi_volume_A3": 11.4, "from_the_nearest_Cu_site_A": 0.34, "Bader_charge_e": -0.02}, "Cu_atom_farthest_off_a_site": {"height_A": -1.21, "neighbours_A": {"N": [1.97], "Ge": [2.25], "Cu": [2.31, 2.55, 2.6], "Si": [2.35]}, "next_atom_beyond_those_A": 2.66, "Voronoi_volume_A3": 12.5, "from_the_nearest_Cu_site_A": 1.92}, "Ge_to_that_A": 2.25, "host_atoms_well_off_their_sites": 1, "over_the_lowest_form_eV": {"r²SCAN": 0.05}}, {"form": "D", "Ge": {"height_A": -2.67, "neighbours_A": {"Cu": [2.43, 2.49, 2.52, 2.55, 2.56, 2.58, 2.59, 2.6, 2.61, 2.61, 2.7]}, "next_atom_beyond_those_A": 3.41, "Voronoi_volume_A3": 12.8, "from_the_nearest_Cu_site_A": 0.12, "Bader_charge_e": -0.02}, "Cu_atom_farthest_off_a_site": {"height_A": -1.21, "neighbours_A": {"N": [2.02], "Cu": [2.25, 2.32, 2.51, 2.52], "Si": [2.25]}, "next_atom_beyond_those_A": 2.68, "Voronoi_volume_A3": 12.1, "from_the_nearest_Cu_site_A": 1.85}, "Ge_to_that_A": 3.82, "host_atoms_well_off_their_sites": 1, "over_the_lowest_form_eV": {"r²SCAN": 0.08}}, {"form": "E", "Ge": {"height_A": -1.61, "neighbours_A": {"Cu": [2.43, 2.44, 2.49, 2.5, 2.52, 2.6], "Si": [2.49]}, "next_atom_beyond_those_A": 3.05, "Voronoi_volume_A3": 14.9, "from_the_nearest_Cu_site_A": 1.22, "Bader_charge_e": -0.05}, "Cu_atom_farthest_off_a_site": {"height_A": -1.21, "neighbours_A": {"N": [2.15], "Si": [2.24], "Cu": [2.3, 2.35, 2.45, 2.46, 2.51, 2.56, 2.69]}, "next_atom_beyond_those_A": 2.94, "Voronoi_volume_A3": 11.3, "from_the_nearest_Cu_site_A": 1.88}, "Ge_to_that_A": 3.32, "host_atoms_well_off_their_sites": 2, "over_the_lowest_form_eV": {"r²SCAN": 1.46}}], "main_hops": [{"hop": 1, "between_forms": ["E", "one that isn't listed"], "atoms_that_move_A": [["Cu", 2.01], ["Cu", 1.76], ["Ge", 1.42], ["Cu", 0.99]], "Ge_at_the_top": {"height_A": -1.08, "neighbours_A": {"Cu": [2.41, 2.42, 2.46, 2.63, 2.63, 2.77], "Si": [2.43], "N": [2.6]}, "next_atom_beyond_those_A": 3.08, "Voronoi_volume_A3": 14.3, "Bader_charge_e": -0.01}, "top_over_the_lowest_form_eV": {"r²SCAN": 1.71}}, {"hop": 2, "between_forms": ["D", "E"], "atoms_that_move_A": [["Cu", 2.84], ["Ge", 1.26]], "Ge_at_the_top": {"height_A": -1.82, "neighbours_A": {"Cu": [2.42, 2.44, 2.47, 2.56, 2.6, 2.73], "Si": [2.64]}, "next_atom_beyond_those_A": 3.01, "Voronoi_volume_A3": 15.3, "Bader_charge_e": -0.01}, "top_over_its_two_ends_eV": {"r²SCAN": [1.65, 0.27]}, "top_over_the_lowest_form_eV": {"r²SCAN": 1.73}}], "lowest_route_along_[-101]": {"hops_in_a_repeat": 12, "repeat_A": {"[-101]": 7.59, "[1-21]": 0.0}, "highest_hop": 2, "migration_barrier_eV": {"r²SCAN": 1.73, "PBEsol": 1.89, "RPBE": 1.38}}, "lowest_route_along_[1-21]": {"hops_in_a_repeat": 12, "repeat_A": {"[-101]": 3.79, "[1-21]": 6.57}, "highest_hop": 2, "migration_barrier_eV": {"r²SCAN": 1.73, "PBEsol": 1.89, "RPBE": 1.38}}}], "result": {"in the perfect crystal": {"carried_in_r²SCAN_by": "Ge in place of Cu, with one Cu vacancy", "activation_energy_eV": {"r²SCAN": 1.75, "PBEsol": 1.88, "RPBE": 1.52}}, "along [-101]": {"carried_in_r²SCAN_by": "Ge in place of Cu, with one Cu vacancy", "activation_energy_eV": {"r²SCAN": 1.61, "PBEsol": 1.75, "RPBE": 1.45}}, "along [1-21]": {"carried_in_r²SCAN_by": "Ge in place of Cu, with one Cu vacancy", "activation_energy_eV": {"r²SCAN": 1.61, "PBEsol": 1.75, "RPBE": 1.45}}, "segregation_energy_eV_negative_if_bound": {"r²SCAN": -0.3, "PBEsol": -0.29, "RPBE": -0.26}, "easiest_top_over_the_lowest_state_in_the_perfect_crystal_eV": {"r²SCAN": 1.32, "PBEsol": 1.46, "RPBE": 1.18}, "easiest_direction_less_the_perfect_crystal_eV": {"r²SCAN": -0.14, "PBEsol": -0.13, "RPBE": -0.07}, "agreement": "The methods agree on the sign. In r²SCAN, PBEsol and RPBE the activation energy is lower along the interface. They span 0.07 eV, or 50% of the largest.", "with_the_segregation_energy_counted": {"about": "That difference plus the segregation energy is the change in the activation energy of the flux of Ge, while it's dilute and in equilibrium with the perfect crystal. A strongly bound one soon fills its sites, and then gains less.", "easiest_direction_less_the_perfect_crystal_eV": {"r²SCAN": -0.43, "PBEsol": -0.42, "RPBE": -0.34}, "agreement": "The methods agree on the sign. In r²SCAN, PBEsol and RPBE that flux has a lower activation energy along the interface. They span 0.09 eV, or 21% of the largest."}, "log10_rates": {"about": "The common logarithm of (kT/h) exp(−E/kT), per second, with that activation energy as E. The prefactor is assumed, and entropies and correlation are left out, so it may be off by a few powers of ten.", "at_100_C": {"easiest direction": {"r²SCAN": -8.9, "PBEsol": -10.7, "RPBE": -6.7, "spread": 4.0}, "perfect crystal": {"r²SCAN": -10.7, "PBEsol": -12.5, "RPBE": -7.6, "spread": 4.9}}, "at_400_C": {"easiest direction": {"r²SCAN": 1.1, "PBEsol": 0.0, "RPBE": 2.3, "spread": 2.3}, "perfect crystal": {"r²SCAN": 0.0, "PBEsol": -0.9, "RPBE": 1.8, "spread": 2.7}}}}, "structures": {"of": "Ge in place of Cu, with one Cu vacancy, at the interface, relaxed in r²SCAN", "cell_A": [[7.5849, 0.0, 0.0], [-3.7924, 6.5687, 0.0], [0.0, 0.0, 25.8632]], "interface_at_z_A": 12.93, "symbols": "Si Si Si N N N N Si Si Si N N N N Cu Cu Cu Cu Cu Cu Cu Cu Cu Si Si Si N N N N Si Si Si N N N N Si Si Si N N N N Si Si Si N N N N Si Si Si N N N N Si Si Si N N N N Cu Cu Cu Cu Cu Cu Cu Cu Cu Cu Cu Cu Cu Cu Cu Cu Cu Cu Cu Cu Cu Cu Cu Cu Cu Cu Cu Cu Cu Cu Cu Cu Cu Cu Cu Cu Cu Cu Cu Cu Cu Cu Cu Cu Cu Cu Cu Cu Cu Ge", "lowest_form_A": [[0.22, 2.67, 22.4], [1.38, 5.42, 22.4], [-1.58, 5.06, 22.4], [0.01, 4.39, 22.44], [6.22, 1.98, 22.35], [2.78, 4.4, 22.35], [2.4, 0.21, 22.35], [3.6, 3.95, 23.8], [2.38, 1.15, 23.8], [5.42, 1.49, 23.8], [3.8, 2.2, 23.8], [-2.41, 4.61, 23.84], [1.02, 2.18, 23.84], [1.41, 6.37, 23.84], [2.53, 3.04, 25.83], [1.3, 5.21, 25.47], [3.7, 0.68, 25.83], [5.16, 2.87, 25.83], [3.75, 5.14, 25.85], [6.37, 0.77, 25.85], [0.07, 2.86, 25.47], [-1.35, 5.09, 25.47], [1.28, 0.68, 25.85], [0.21, 2.62, 13.61], [1.38, 5.47, 13.64], [-1.62, 5.01, 13.61], [0.02, 4.36, 13.45], [6.16, 2.06, 13.68], [2.76, 4.49, 13.67], [2.43, 0.17, 13.62], [3.57, 3.95, 15.06], [2.4, 1.16, 15.06], [5.34, 1.54, 15.1], [3.76, 2.22, 15.0], [-2.4, 4.6, 15.11], [1.0, 2.17, 15.1], [1.34, 6.39, 15.13], [0.19, 2.67, 16.55], [1.38, 5.42, 16.56], [-1.58, 5.08, 16.55], [0.0, 4.38, 16.52], [6.19, 1.97, 16.56], [2.79, 4.42, 16.55], [2.38, 0.23, 16.54], [3.59, 3.92, 18.0], [2.4, 1.17, 18.0], [5.37, 1.51, 18.01], [3.79, 2.2, 17.99], [-2.41, 4.62, 18.01], [1.0, 2.18, 18.0], [1.4, 6.36, 18.02], [0.2, 2.67, 19.47], [1.39, 5.42, 19.47], [-1.58, 5.07, 19.47], [0.0, 4.39, 19.47], [6.2, 1.96, 19.46], [2.79, 4.4, 19.46], [2.38, 0.23, 19.45], [3.6, 3.92, 20.91], [2.41, 1.17, 20.9], [5.38, 1.51, 20.91], [3.8, 2.2, 20.93], [-2.4, 4.62, 20.92], [1.01, 2.19, 20.92], [1.41, 6.36, 20.93], [3.8, 2.2, 1.98], [2.51, 4.41, 1.97], [1.27, 6.56, 1.95], [-1.21, 2.21, 1.97], [-2.5, 4.38, 1.95], [0.01, 0.01, 2.01], [1.27, 2.21, 1.95], [0.01, 4.38, 1.67], [-1.25, 6.53, 1.96], [5.08, 1.47, 4.02], [3.8, 3.66, 4.02], [2.53, 5.85, 4.03], [0.02, 1.47, 4.03], [-1.23, 3.67, 3.98], [-2.51, 5.84, 4.03], [2.54, 1.46, 4.01], [1.26, 3.66, 3.98], [0.02, 5.82, 3.98], [0.02, 2.93, 6.07], [-1.25, 5.11, 6.07], [1.27, 0.73, 6.09], [2.54, 2.93, 6.06], [1.27, 5.11, 6.07], [3.81, 0.73, 6.07], [5.08, 2.93, 6.07], [3.81, 5.12, 6.08], [6.34, 0.74, 6.09], [1.28, 2.19, 8.13], [0.01, 4.39, 8.12], [2.54, 0.0, 8.15], [3.82, 2.2, 8.12], [2.56, 4.39, 8.13], [5.08, 0.01, 8.13], [6.33, 2.18, 8.15], [-2.51, 4.39, 8.14], [0.02, 0.01, 8.18], [2.57, 1.46, 10.21], [0.03, 5.83, 10.17], [5.05, 1.46, 10.22], [3.84, 3.64, 10.22], [2.54, 5.85, 10.25], [0.02, 1.49, 10.26], [-1.25, 3.67, 10.19], [-2.48, 5.84, 10.27], [6.27, 0.65, 12.27], [5.14, 3.0, 12.25], [3.92, 5.1, 12.26], [1.2, 0.92, 12.26], [3.81, 0.6, 12.24], [1.31, 3.65, 10.25]], "top_of_the_easiest_route_A": [[0.22, 2.67, 22.4], [1.38, 5.42, 22.4], [-1.58, 5.06, 22.4], [0.01, 4.39, 22.44], [6.22, 1.98, 22.35], [2.78, 4.4, 22.35], [2.4, 0.21, 22.35], [3.6, 3.95, 23.8], [2.38, 1.15, 23.8], [5.42, 1.49, 23.8], [3.8, 2.2, 23.8], [-2.41, 4.61, 23.84], [1.02, 2.18, 23.84], [1.41, 6.37, 23.84], [2.53, 3.04, 25.83], [1.3, 5.21, 25.47], [3.7, 0.68, 25.83], [5.16, 2.87, 25.83], [3.75, 5.14, 25.85], [6.37, 0.77, 25.85], [0.07, 2.86, 25.47], [-1.35, 5.09, 25.47], [1.28, 0.68, 25.85], [0.24, 2.65, 13.6], [1.46, 5.43, 13.59], [-1.6, 5.08, 13.6], [0.03, 4.4, 13.43], [6.21, 2.05, 13.65], [2.76, 4.32, 13.67], [2.37, 0.23, 13.64], [3.61, 3.91, 15.07], [2.38, 1.15, 15.08], [5.38, 1.51, 15.07], [3.79, 2.18, 14.96], [-2.38, 4.6, 15.1], [1.01, 2.2, 15.11], [1.41, 6.36, 15.09], [0.19, 2.68, 16.55], [1.41, 5.41, 16.54], [-1.57, 5.08, 16.55], [0.01, 4.39, 16.52], [6.19, 1.96, 16.54], [2.81, 4.39, 16.55], [2.38, 0.23, 16.55], [3.61, 3.91, 18.0], [2.4, 1.17, 18.0], [5.38, 1.5, 18.0], [3.8, 2.19, 17.98], [-2.4, 4.62, 18.01], [1.0, 2.18, 18.01], [1.42, 6.35, 18.0], [0.2, 2.67, 19.47], [1.39, 5.42, 19.46], [-1.58, 5.07, 19.47], [0.01, 4.39, 19.47], [6.21, 1.96, 19.45], [2.8, 4.4, 19.46], [2.39, 0.22, 19.46], [3.6, 3.91, 20.91], [2.41, 1.17, 20.91], [5.38, 1.5, 20.91], [3.8, 2.2, 20.93], [-2.4, 4.62, 20.92], [1.01, 2.18, 20.92], [1.41, 6.35, 20.92], [3.8, 2.2, 1.98], [2.5, 4.42, 1.97], [1.26, 6.57, 1.95], [-1.22, 2.21, 1.97], [-2.51, 4.38, 1.95], [0.0, 0.01, 2.01], [1.26, 2.21, 1.95], [0.0, 4.39, 1.67], [-1.26, 6.53, 1.97], [5.06, 1.47, 4.02], [3.78, 3.67, 4.02], [2.52, 5.85, 4.03], [0.0, 1.48, 4.04], [-1.25, 3.67, 3.99], [-2.53, 5.84, 4.04], [2.52, 1.46, 4.02], [1.24, 3.67, 3.98], [-0.0, 5.83, 3.99], [-0.01, 2.94, 6.09], [-1.27, 5.12, 6.08], [1.25, 0.74, 6.1], [2.5, 2.94, 6.07], [1.25, 5.12, 6.09], [3.78, 0.73, 6.07], [5.04, 2.94, 6.07], [3.78, 5.13, 6.09], [6.31, 0.74, 6.09], [1.24, 2.21, 8.15], [0.0, 4.41, 8.15], [2.5, 0.0, 8.16], [3.78, 2.21, 8.11], [2.52, 4.41, 8.18], [5.05, 0.03, 8.16], [6.3, 2.19, 8.14], [-2.56, 4.4, 8.13], [-0.02, 0.02, 8.17], [1.24, 3.68, 10.22], [0.01, 5.85, 10.23], [5.0, 1.51, 10.26], [3.78, 3.64, 10.27], [2.49, 5.85, 10.26], [-0.08, 1.52, 10.27], [-1.26, 3.7, 10.1], [-2.55, 5.82, 10.28], [3.22, 2.01, 12.49], [6.12, 0.61, 12.26], [5.35, 3.15, 12.2], [3.86, 5.09, 12.28], [1.08, 0.87, 12.27], [2.49, 1.46, 10.23]]}, "notes_on_the_results": {"doubts": ["For Ge as an interstitial, or on a site beside an interstitial Cu atom, at the interface: in this narrow cell it can travel through its periodic image, by a closed row of displaced atoms or by leaving a part of itself behind, which is no lone defect's route. Such forms, and the hops whose proposed paths do so, were set aside. "]}, "run_times": ["search for forms and paths on the learned potential PET-MAD, 29 runs (107 to 117 atoms): 2 to 4,764 s each on 8 vCPUs (AMD EPYC, AMD EPYC 9755, Intel Xeon).", "search for forms and paths on the learned potential PET-MAD, 4 runs (115 to 117 atoms): 58 to 6,124 s each on 16 vCPUs (AMD EPYC, AMD EPYC 9755, Intel Xeon).", "force constants on the learned potential PET-MAD, from which DFT's optimiser starts, 23 runs (115 to 117 atoms): 28 to 193 s each on 8 vCPUs (AMD EPYC, AMD EPYC 9755, Intel Xeon).", "r²SCAN relaxations of forms, paths and saddles in the DFT code, 29 runs (115 to 117 atoms): 17 to 148 s each on one H100.", "r²SCAN single point, with a search for lower electronic states, in the DFT code, 24 runs (107 to 117 atoms): 30 to 44 s each on one H100.", "PBEsol stresses of the perfect crystal, for its lattice, in the DFT code (1 atoms): 4 s on 16 vCPUs (AMD EPYC).", "PBEsol single point, with a search for lower electronic states, in the DFT code, 13 runs (107 to 117 atoms): 19 to 40 s each on one H100.", "RPBE stresses of the perfect crystal, for its lattice, in the DFT code (1 atoms): 5 s on 16 vCPUs (AMD EPYC).", "RPBE single point, with a search for lower electronic states, in the DFT code, 13 runs (107 to 117 atoms): 20 to 28 s each on one H100.", "r²SCAN single point, with a search for lower electronic states, in the DFT code (116 atoms): 39 s on one H200.", "PBEsol single point, with a search for lower electronic states, in the DFT code (116 atoms): 24 s on one H200.", "RPBE single point, with a search for lower electronic states, in the DFT code (116 atoms): 19 s on one H200.", "r²SCAN relaxations of forms, paths and saddles in the DFT code, 4 runs (107 to 108 atoms): 306 to 628 s each on 8 vCPUs (AMD EPYC 9755)."]}